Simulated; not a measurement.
{"formula": "CsCu2TcBr8", "space_group": "C2/m", "property": "band gap", "method": {"name": "HSE06, without phonons or spin–orbit coupling", "program": "dft", "known_error": "In our one test on a magnet of a 4d or 5d metal HSE06's gap was about 2 eV wider than the measured one, and in 44 magnetic insulators of 3d metals it missed by 0.7 eV on average."}, "notes": ["Whether the gap is direct is judged in the zone of the magnetic cell, which is twice as large as the crystal's primitive cell and folds its bands.", "The remaining notes are on the crystal's structure and ground state.", "r²SCAN binds monovalent Cu in halides too weakly against divalent Cu and the metal, by 0.3 to 0.5 eV for each Cu atom in our tests against measurement. So it makes the real CuCl, CuBr and CuI unstable, and halides with less Cu too stable.", "r²SCAN+rVV10 can choose the wrong magnetic order, or give one to a crystal that really has none."], "structure": {"cell": {"a": 10.509, "b": 7.17, "c": 9.779, "beta": 100.55}, "sites": [["Cs", "2a", 0, 0, 0], ["Cu", "4i", 0.3725, 0, 0.7036], ["Tc", "2c", 0, 0, 0.5], ["Br", "4i", 0.2362, 0, 0.4832], ["Br", "4i", 0.3357, 0, 0.9274], ["Br", "8j", 0.037, 0.247, 0.6869]], "relaxed_in": "r²SCAN+rVV10", "starting_structure": "a calculated one from the Alexandria database"}, "values": {"band_gap_eV": 0.32, "gap_type": "direct", "least_direct_gap_eV": 0.32}, "ground_state": {"method": "r²SCAN+rVV10", "program": "dft", "energy_above_hull_meV_per_atom": 78, "band_gap_eV": 0.05, "magnetic_order": "antiferromagnetic"}, "run_times": {"this_property": ["HSE06 single point with band energies, 3 runs (24 atoms, 12 k-points, spin-polarised): from 87 s to 1.7 min (both of those: bands at 5 k-points) on 32 vCPUs (Intel Xeon), summing to 4.8 min.", "PBEsol+U single point, 6 runs (24 atoms, 6 k-points, spin-polarised): 17 to 30 s each on 4 vCPUs (Intel Xeon), summing to 2.3 min.", "PBEsol+U search for the lowest filling of the orbitals (24 atoms, 6 k-points, spin-polarised, light settings): 46 s on 4 vCPUs (Intel Xeon).", "Together these used 2.7 vCPU-hours."]}}